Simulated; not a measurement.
{"formula": "KLa5S8", "space_group": "I-4", "property": "refractive index and optical absorption", "method": {"name": "r²SCAN by independent particles, moved to HSE06's gap, without excitons, local fields, phonons or spin–orbit coupling", "program": "dft", "known_error": "In our tests on 54 crystals with direct gaps over 1.2 eV, it missed the refractive index measured below the gap by 3% on average, while Abbe numbers were about a quarter too high, and absorption near the edge was often only half the measured."}, "notes": ["r²SCAN misplaces the f levels of La, so the transitions from or to them are unreliable.", "The onsets share the error of HSE06's gap. In our tests on 150 semiconductors to which it gave 1 to 4 eV, HSE06 missed the measured gap by 0.3 eV on average, and was up to about 1 eV too narrow in ionic ones.", "The remaining notes are on the crystal's structure and ground state.", "The gap in r²SCAN is typically 20 to 30% too narrow, by our tests."], "values": {"refractive_index_at_long_wavelengths": 2.54, "electronic_permittivity": 6.47, "refractive_index_at_589_nm": 2.71, "refractive_index_at_589_nm_by_polarisation": {"across c": 2.71, "along c": 2.73}, "birefringence_at_long_wavelengths": 0.024, "birefringence_at_589_nm": 0.024, "abbe_number": 11, "onset_of_direct_absorption_at_1_per_μm_eV": 3.18, "onset_above_band_gap_eV": 0.28, "onset_of_direct_absorption_at_10_per_μm_eV": 3.47, "direct_absorption_at_589_nm_per_μm": 0, "efficiency_of_an_ideal_solar_cell_0.5_μm_thick_by_direct_absorption_percent": 3.5}, "structure": {"cell": {"a": 8.855, "c": 8.752}, "sites": [["K", "2a", 0, 0, 0], ["La", "2c", 0, 0.5, 0.25], ["La", "8g", 0.1322, 0.2527, 0.6288], ["S", "8g", 0.0737, 0.1829, 0.3119], ["S", "8g", 0.0773, 0.3342, 0.9477]], "relaxed_in": "r²SCAN", "starting_structure": "a guess, made by putting other elements into another crystal's structure, and relaxing or resizing it with learned potentials"}, "ground_state": {"method": "r²SCAN", "program": "dft", "energy_above_hull_meV_per_atom": 4, "magnetic_order": "none"}, "notes_on_the_results": {"notes": ["Every transition is moved up by 0.53 eV, which makes the least direct gap 2.90 eV, as in HSE06. That is also its band gap.", "The transition across r²SCAN's least direct gap, at Γ, is weak: its Kane energy 2|p|²/m is 0.20 eV, as a mean over polarisations (0.31 across c and 0.00 along c). That is summed over the 2 transitions within about 0.03 eV of the lowest. The first transition at that point whose mean Kane energy is 1 eV or more lies 0.48 eV higher.", "Some polarisation reaches 1 per μm at 3.12 eV, and at 3.22 eV all of them do, a spread of 0.10 eV. By axis, it is first reached at 3.12 eV across c and 3.22 eV along c.", "Up to 10 eV, the mean ε₂, smoothed by 0.1 eV, has peaks of 9.1 at 5.0 eV and 9.2 at 6.2 eV.", "Sunlight (AM1.5G) offers 2.4 mA/cm² above the band gap of 2.90 eV, of which a film 500 nm thick on a mirror, with no reflection at its front, absorbs 1.5. With only the radiative loss of a perfect absorber with that gap, a film's efficiency would be 3.5%."]}, "run_times": {"this_property": ["HSE06 single point with band energies (14 atoms, 3×3×3 k-mesh, bands at 4 k-points): 19 s on 16 vCPUs (AMD EPYC).", "r²SCAN single point with independent-particle optics (14 atoms, 4×4×4 k-mesh, 179 bands, k·p interpolation between the k-points): 1.7 min on 4 vCPUs (Intel Xeon).", "r²SCAN single point with independent-particle optics (14 atoms, 4×4×4 k-mesh, 1 k-point for the optics, 85 empty bands): 62 s on 4 vCPUs (Intel Xeon).", "Together these used 16 vCPU-minutes."]}}